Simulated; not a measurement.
{"formula": "Rb2AuBr7", "space_group": "I4/mmm", "property": "band gap", "method": {"name": "HSE06, without phonons or spin–orbit coupling, but for the values that name the coupling", "program": "dft", "known_error": "In our one test on a compound with trivalent Cu, Ag or Au, the mixed-valent AgO, HSE06's gap was a few tenths of an eV narrower than the measured one, though it often overstates other metals' gaps between d levels."}, "notes": ["HSE06's band edges were sought on its k-mesh, at points where the ground state's bands lie at or near their edges, and where its own levels pointed to a narrower gap. So a place that symmetry doesn't fix is usually taken from those bands, and is only rough.", "The change that spin–orbit coupling makes to the gap is from HSE06 made self-consistent with it.", "Coordinates of k are in the reciprocal axes of the conventional cell."], "structure": {"cell": {"a": 7.924, "c": 11.156}, "sites": [["Rb", "4d", 0, 0.5, 0.25], ["Au", "2a", 0, 0, 0], ["Br", "2b", 0, 0, 0.5], ["Br", "4e", 0, 0, 0.2715], ["Br", "8h", 0.2197, 0.2197, 0]], "relaxed_in": "r²SCAN+rVV10", "starting_structure": "a calculated one from the Alexandria database"}, "values": {"band_gap_eV": 1.81, "gap_type": "indirect", "valence_top_at": "near k = (0.56, 0, 0)", "conduction_bottom_at": "zone-boundary point k = (0.5, 0.5, 0.5)", "least_direct_gap_eV": 1.96, "least_direct_gap_at": "zone-boundary point k = (0.5, 0.5, 0)", "band_gap_with_spin_orbit_eV": 1.81, "least_direct_gap_with_spin_orbit_eV": 1.96}, "ground_state": {"method": "r²SCAN+rVV10", "program": "dft", "energy_above_hull_meV_per_atom": 38, "band_gap_eV": 1.3, "band_gap_with_spin_orbit_eV": 1.26, "magnetic_order": "none"}, "notes_on_the_results": {"notes": ["In hindsight, the test on AgO probably shows no error of HSE06's."]}, "run_times": {"this_property": ["HSE06 single point with band energies, 2 runs (10 atoms): 17 s (16 k-points, bands at 2 k-points) and 34 s (75 k-points, bands at 7 k-points) on 16 vCPUs (Intel Xeon).", "HSE06+SOC single point with band energies (10 atoms, 16 k-points, bands at 2 k-points): 2.0 min on 16 vCPUs (Intel Xeon).", "Together these used 45 vCPU-minutes."]}}